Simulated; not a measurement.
{"formula": "LiSr3SbO6", "space_group": "R-3c", "property": "large polarons", "method": {"name": "r²SCAN, by Fröhlich's model and Feynman's solution of it, from the band masses, the Born charges and the vibrations at Γ", "program": "dft", "known_error": "In our tests on six simple semiconductors and halides, the electrons' coupling lay within 20% of the value that follows from measurements in five (listed by Devreese, arXiv:cond-mat/0004497) and was half of it in CuCl (whose measured phonon we took from memory), and holes, edges of d or f bands and compounds of Pb, Bi or Po weren't tested."}, "notes": ["Spin–orbit coupling is left out. Where an edge is made of the levels of Sb, other than s levels, it can change that carrier's mass severalfold, and the other values change with the mass.", "Masses are in electron masses, at the polar phonons' energy from each band edge, and α is the Fröhlich coupling. The model leaves out short-range forces, which can trap a carrier whatever its α.", "Here k is in the reciprocal vectors of the cell that is given.", "The remaining notes are on the crystal's structure and ground state.", "The gap in r²SCAN is typically 20 to 30% too narrow, by our tests."], "caution": "Some of these results are doubtful; see the notes after them.", "values": {"electron_frohlich_coupling": 2.26, "electron_polaron_binding_meV": 136, "electron_polaron_mass_m_e": 0.66, "hole_frohlich_coupling": 5.42, "hole_polaron_binding_meV": 341, "hole_polaron_mass_m_e": null, "mean_longitudinal_polar_phonon_meV": 58}, "structure": {"cell": {"a": 9.785, "c": 11.204}, "sites": [["Li", "6a", 0, 0, 0.25], ["Sr", "18e", 0.3517, 0, 0.25], ["Sb", "6b", 0, 0, 0], ["O", "36f", 0.0236, 0.1757, 0.3953]], "relaxed_in": "r²SCAN", "starting_structure": "a calculated one from the Materials Project"}, "ground_state": {"method": "r²SCAN", "program": "dft", "energy_above_hull_meV_per_atom": 0, "magnetic_order": "none"}, "notes_on_the_results": {"notes": ["ε∞ is 3.41 and ε₀ is 14.1, and 1/ε∞ − 1/ε₀, as a mean over directions, is 0.222. The longitudinal polar modes that screen most lie between 33 and 84 meV.", "Electrons, at Γ: the conductivity mass is 0.43, and α uses ⟨√m⟩² = 0.43. Summed over the polar modes, α is 2.26, and with a mean phonon of 58 meV the length √(ħ/2mω) is 12.4 Å. The polaron is bound by 136 meV, and its mass is 0.66.", "Holes, at the zone-boundary point k = (0.5, 0.5, 0): the conductivity mass is 2.2, and α uses ⟨√m⟩² = 2.4. Summed over the polar modes, α is 5.42, and with a mean phonon of 58 meV the length √(ħ/2mω) is 5.2 Å. The polaron is bound by 341 meV, and its mass is 15. With the band's anisotropy, the coupling is taken to add to the polaron's mass as α = 5.96 would in a round band. By direction and band, the masses run from about 1.4 to 6.1 or more, so one mass stands for them only roughly. The polaron's mass counts as no value, since at so strong a coupling it rises steeply with any error in α, and the carrier may trap itself."]}, "run_times": {"this_property": ["r²SCAN DFPT Γ-point phonons, permittivity and Born charges with their ground state (22 atoms, 32 k-points, further k-points of its own for the field's response): 42 s on 16 vCPUs (AMD EPYC).", "r²SCAN single point with band energies, 2 runs (22 atoms, 32 k-points): 12 s (bands at 56 k-points) and 18 s (bands at 105 k-points) on 16 vCPUs (AMD EPYC).", "r²SCAN single point with band energies, 2 runs (22 atoms, 32 k-points): 9 s (bands at 6 k-points) and 14 s (bands at 19 k-points) on 4 vCPUs (AMD EPYC).", "Together these used 21 vCPU-minutes."]}}